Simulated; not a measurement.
{"formula": "Na2LiCrCl6", "space_group": "R3", "property": "refractive index and optical absorption", "method": {"name": "r²SCAN+U by independent particles, moved to HSE06's gap, without excitons, local fields, phonons or spin–orbit coupling", "program": "dft", "known_error": "We have no test on magnets, and in our tests on 54 other crystals with direct gaps over 1.2 eV, it missed the refractive index measured below the gap by 3% on average."}, "notes": ["In a magnet one shift for all transitions is crude, and those within an ion's own shell, which colour many such crystals, are missing.", "The onsets share the error of HSE06's gap. In our tests on 44 magnetic insulators of 3d metals, HSE06 missed the measured gap, mostly an edge of absorption, by 0.7 eV on average, and was usually too wide.", "Coordinates of k are in the reciprocal axes of the conventional cell.", "The remaining notes are on the crystal's structure and ground state.", "In our tests on five chlorides and bromides, the gap in r²SCAN with a U was up to 1.5 eV too narrow.", "r²SCAN+U can choose the wrong magnetic order, or give one to a crystal that really has none."], "caution": "The crystal's structure or ground state is in some doubt; see the notes after the results.", "structure": {"cell": {"a": 6.636, "c": 17.102}, "sites": [["Na", "3a", 0, 0, 0], ["Na", "3a", 0, 0, 0.4896], ["Li", "3a", 0, 0, 0.2123], ["Cr", "3a", 0, 0, 0.6981], ["Cl", "9b", 0.0159, 0.4031, 0.4424], ["Cl", "9b", 0.0688, 0.7108, 0.2818]], "relaxed_in": "r²SCAN+U (U = 1 eV on Cr)", "starting_structure": "a calculated one from the Alexandria database"}, "values": {"refractive_index_at_long_wavelengths": 1.76, "electronic_permittivity": 3.08, "refractive_index_at_589_nm": 1.8, "refractive_index_at_589_nm_by_polarisation": {"across c": 1.79, "along c": 1.8}, "birefringence_at_long_wavelengths": 0.003, "birefringence_at_589_nm": 0.004, "abbe_number": 26, "onset_of_direct_absorption_at_1_per_μm_eV": 4.18, "onset_above_band_gap_eV": 0.18, "onset_of_direct_absorption_at_10_per_μm_eV": 4.38, "direct_absorption_at_589_nm_per_μm": 0, "efficiency_of_an_ideal_solar_cell_0.5_μm_thick_by_direct_absorption_percent": 0.0}, "ground_state": {"method": "r²SCAN+U", "program": "dft", "energy_above_hull_meV_per_atom": 27, "magnetic_order": "ferromagnetic", "kind_of_order_is_decided_in_this_method": false}, "notes_on_the_results": {"notes": ["Every transition is moved up by 1.26 eV, which makes the least direct gap 4.06 eV, as in HSE06. The band gap in HSE06 is 4.01 eV, and without phonons nothing is absorbed between the two.", "The transition across r²SCAN+U's least direct gap, at the zone-boundary point k = (0, 0.5, 1), is forbidden or nearly so: its Kane energy 2|p|²/m is under 0.01 eV. The first transition at that point whose mean Kane energy is 1 eV or more lies 2.16 eV higher.", "The polarisations' onsets lie close together: their spread, from where one reaches 1 per μm to where all do, is 0.01 eV.", "Up to 11 eV, the mean ε₂, smoothed by 0.1 eV, has peaks of 1.8 at 4.8 eV, 4.3 at 6.4 eV and 1.1 at 7.8 eV.", "The remaining notes are on the crystal's structure and ground state.", "The magnetic order is undecided, since the lowest states are too close to rank with confidence.", "The gap depends on the order: in r²SCAN+U and on the same k-points, another state, with opposed spins and no net moment, has a gap that is 0.09 eV wider."]}, "run_times": {"this_property": ["HSE06 single point with band energies (10 atoms, 50 k-points, bands at 2 k-points, spin-polarised): 41 s on 16 vCPUs (Intel Xeon).", "r²SCAN+U single point with independent-particle optics (10 atoms, 6×6×6 k-mesh, 87 bands, k·p interpolation between the k-points, spin-polarised): 45 s on 16 vCPUs (Intel Xeon).", "r²SCAN+U single point with independent-particle optics (10 atoms, 6×6×6 k-mesh, 1 k-point for the optics, 25 empty bands, spin-polarised): 35 s on 16 vCPUs (Intel Xeon).", "Together these used 32 vCPU-minutes."]}}